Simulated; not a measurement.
{"formula": "AuRhTe4", "space_group": "P2/m", "property": "Mössbauer parameters", "of": {"nucleus": "197Au"}, "method": {"name": "r²SCAN+rVV10", "program": "dft", "known_error": "Those of linear gold(I) were 11 to 38% too small, and those of square-planar gold(III) up to 1.9 mm/s off, most of all where the measured one is near zero."}, "notes": ["Spin–orbit coupling is left out, which can move the gradients at and beside Au and Te. In our tests it moved some heavy elements' by next to nothing, and Bi's in Bi₂Se₃ by over half."], "caution": "The crystal's structure or ground state is in some doubt; see the notes after the results.", "structure": {"cell": {"a": 5.271, "b": 4.034, "c": 7.429, "beta": 89.43}, "sites": [["Au", "1a", 0, 0, 0], ["Rh", "1f", 0, 0.5, 0.5], ["Te", "2m", 0.2855, 0, 0.6191], ["Te", "2n", 0.2277, 0.5, 0.1796]], "relaxed_in": "r²SCAN+rVV10", "starting_structure": "a guess, made by putting other elements into another crystal's structure, and relaxing or resizing it with learned potentials"}, "values": {"sites": {"Au": {"isomer_shift_mm_per_s": null, "quadrupole_splitting_mm_per_s": 2.83, "Vzz_1e21_V_per_m2": 26.2, "asymmetry": 0.3, "Vzz_axis": "at 86° to its shortest bond (to Te)"}}}, "ground_state": {"method": "r²SCAN+rVV10", "program": "dft", "energy_above_hull_meV_per_atom": 0, "magnetic_order": "none"}, "notes_on_the_results": {"notes": ["The parameters are for atoms at rest. Velocities are for the γ ray of 77.3 keV. The splitting has the sign of eQVzz, for the ground level's tabulated quadrupole moment Q of +547 mb (Stone, IAEA, INDC(NDS)-0833, 2021).", "At Au the isomer shift comes out as +2.30 mm/s.", "By Löwdin's projections in the DFT code, Au's d orbitals hold 9.58 electrons, and dxy + dx²−y² − (dxz + dyz)/2 − dz² is −0.22, with z along the axis of Vzz. These counts move charge from anions to cations, so they compare only between sites with like neighbours, and to about 0.03 electron. A positive imbalance makes Vzz more positive, but uneven p orbitals, which aren't counted, often outweigh it.", "The isomer shift is against a source in Pt, from the density at the nucleus by a straight line that is fitted to the measured shifts of 12 sites. It misses those by nearly a fifth of their range, so the shift isn't given as a value.", "The remaining notes are on the crystal's structure and ground state.", "Learned potentials relaxed some other structures of this formula and put them higher, and DFT didn't calculate them, so one may still be lower."]}, "run_times": {"this_property": ["r²SCAN+rVV10 single point with electric field gradients (6 atoms, 2,464 k-points): 24 s on 16 vCPUs (Intel Xeon).", "r²SCAN+rVV10 single point with electric field gradients on a coarser k-mesh as a check (6 atoms, 1,188 k-points): 89 s on 4 vCPUs (Intel Xeon).", "r²SCAN+rVV10 single point (6 atoms, 540 k-points): 14 s on 16 vCPUs (AMD EPYC).", "Together these used 16 vCPU-minutes."]}}